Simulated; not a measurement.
{"fragment": "CH3NCH", "formula": "C2H4N", "face": "Mo₃Si(110)", "about": "Part of a network of reactions for the thermal atomic layer deposition of Mo3Si on itself. The slab was cut from the crystal at rev-vdW-DF2's lattice (a = 4.891 Å), and is 6.7 Å thick, with its lowest 44% of atoms held and Si outermost. In rev-vdW-DF2 it had the lowest surface energy of 15 endings of 5 low-index faces that aren't polar, each in its smallest cell, at chemical potentials midway between those of the film's equilibria with its two neighbouring solids. In rev-vdW-DF2's tests of this slab with Cl, CO and an adatom, a finer k-mesh than the energies' moved an energy of adsorption by up to 0.008 eV (0.5%), a wider cell (where the site was the same) by 0.005 eV (0.3%), and more held layers by 0.05 eV (3.1%), where the percentages are of those energies' mean size.", "method": "Plane-wave PAW DFT. rev-vdW-DF2 made the structures and vibrations, from starts that learned potentials proposed, and r²SCAN+rVV10, optB88-vdW and RPBE are single points on those structures. optB88-vdW is close kin to rev-vdW-DF2, so their agreement shows little, and RPBE has no dispersion, so it binds large fragments too weakly. A star marks what is adsorbed. Each fragment is alone in its cell on a clean face, where a film that grows is crowded and rough. Energies are electronic, with no zero-point energy unless they say so. The slab is Mo48Si24, with its lowest 32 atoms held, in a cell of 1.35 nm² by 22.5 Å, with a dipole correction. Its k-mesh is 2×2 shifted for structures and 3×3 shifted for energies, which are extrapolated from a Gaussian smearing of 0.2 eV. Each energy had a search for lower electronic states. rev-vdW-DF2's also tested for a magnet, and the other methods have spin only where it found one. Free molecules and solids were relaxed in rev-vdW-DF2 too, in cells and meshes of their own, and each method has one cutoff for them and the slab. Atoms count as bonded within 1.22 times the sum of their covalent radii plus 0.1 Å, and hollows of different stacking aren't told apart. Wavenumbers are with the slab held still, so by the reduced mass the stretch of a bond to one of its atoms is too low, by up to about half where that atom is much the lighter.", "search": "The learned potential PET-MAD relaxed 112 starts, which were made by docking it at random sites. It then tried 64 changes to the lowest. Another learned potential relaxed 144 more starts. DFT relaxed 5 of the proposed structures.", "known_errors": ["Against 9 binding energies of H, O and small molecules on Ru, Rh and Ir, derived from measurements, the mean absolute error was 0.33 eV (29% of the mean size) in rev-vdW-DF2, 0.49 (43%) in r²SCAN+rVV10, 0.33 (29%) in optB88-vdW and 0.29 (25%) in RPBE. In rev-vdW-DF2, all of them were too strong. RPBE's error is mostly that of NH₃ and two alkanes, which it binds too weakly or not at all. In rev-vdW-DF2, 7 differences between them of over 0.2 eV (0.61 on average) were 25% off, and 100% had the right sign. So rev-vdW-DF2 missed our pass mark (0.2 eV and 25%, with differences under 50% off and 85% right in sign). Trends between faces are barely tested. No measured case had a halogen, a precursor or a large ligand, or was on Mo or a compound.", "A random 75 early fragments were searched again, about three times as hard and from another seed. In rev-vdW-DF2 that found a state over 0.1 eV lower (3% of a mean formation energy) in 6 of them, by at most 0.8 eV. The larger ones among them had had about 50 to 65 starts on PET-MAD, where later ones have 112."], "first_starts_that_became_something_else_on_PET-MAD": {"CH3NC* + H*": 2}, "formation_energy_eV": {"reaction": "2 CH4(g) + NH3(g) → CH3NCH* + 3.5 H2(g)", "rev-vdW-DF2": 1.88, "r²SCAN+rVV10": 2.24, "optB88-vdW": 1.87, "RPBE": 3.03, "range": "1.16 eV, 51% of their mean size (0.37 eV without RPBE)", "signs": "agree"}, "in_rev-vdW-DF2": {"bonded": "C to 1 Mo and 1 Si; N to 1 Mo and 1 Si", "bonds_to_the_slab_Å": {"C1–Si(s)": [2.05], "C1–Mo(s)": [2.13], "N3–Si(s)": [1.93], "N3–Mo(s)": [2.18]}, "own_bonds_Å": {"C1–H2": 1.1, "C1–N3": 1.46, "N3–C4": 1.47, "C4–H5": 1.1, "C4–H6": 1.1, "C4–H7": 1.1}, "bader_charge_e": -1.36, "bader_charges_e": {"C1": -0.46, "H2": 0.04, "N3": -1.32, "C4": 0.31, "H5": 0.01, "H6": 0.03, "H7": 0.02}, "work_function_eV": {"clean": 4.7, "with_it": 4.3}, "d_band_centre_of_the_bonded_atoms_when_clean_eV": -0.28, "largest_move_of_a_slab_atom_Å": 0.16, "wavenumbers_cm-1": "133 161 234 263 298 385 437 583 687 842 1065 1092 1117 1214 1387 1426 1438 2913 2952 2980 3012", "poses_and_their_eV_above_it_on_the_structures_mesh": [["C to 1 Mo and 1 Si; N to 1 Mo and 1 Si", 0.0], ["C to 2 Mo and 1 Si; N to 1 Mo and 1 Si", 0.01], ["C to 1 Mo and 1 Si; N to 1 Mo", 0.12], ["C to 2 Mo and 1 Si; N to 1 Mo and 1 Si", 0.25], ["C to 1 Si; N to 1 Mo", 0.28]], "structure_Å": "C1 0.00 0.00 1.17; H2 -0.39 -0.28 2.17; N3 1.00 1.06 1.21; C4 1.68 1.31 2.49; H5 0.94 1.58 3.27; H6 2.39 2.14 2.37; H7 2.22 0.41 2.81; Mo(s) -1.16 0.22 -0.60; Si(s) 0.54 -1.64 0.06; Mo(s) 2.09 0.59 -0.62; Si(s) 0.39 2.48 0.06"}, "run_times": ["a search for a fragment's poses with the learned potential PET-MAD (79 atoms): 660 s on 16 vCPUs (Intel Xeon).", "relaxations with a learned potential, and not DFT (79 atoms): 22 s on one shared H100.", "rev-vdW-DF2 relaxation of a slab, 6 runs (72 to 79 atoms): 31 to 309 s each on 16 vCPUs (AMD EPYC, Intel Xeon).", "rev-vdW-DF2 single point on a slab, with a search for lower electronic states, 4 runs (72 to 79 atoms): 19 to 853 s each on 16 vCPUs (AMD EPYC, Intel Xeon).", "r²SCAN+rVV10 single point on a slab, with a search for lower electronic states, 2 runs (72 to 79 atoms): 95 to 201 s each on 16 vCPUs (AMD EPYC).", "optB88-vdW single point on a slab, with a search for lower electronic states, 2 runs (72 to 79 atoms): 30 to 49 s each on 16 vCPUs (AMD EPYC).", "RPBE single point on a slab, with a search for lower electronic states, 2 runs (72 to 79 atoms): 39 to 83 s each on 16 vCPUs (AMD EPYC, Intel Xeon).", "rev-vdW-DF2 force constants of an adsorbate by finite differences in the DFT code, 2 runs (79 atoms): 242 to 310 s each on 16 vCPUs (AMD EPYC)."]}